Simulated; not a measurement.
{"formula": "VS2", "space_group": "P-3m1", "property": "dilute substitutional solute", "of": {"solute": "Ba", "on_the_site_of": "V"}, "method": {"name": "r²SCAN+rVV10 supercell, relaxed in a fixed cell and corrected for its strain", "program": "dft", "known_error": "In pure non-magnetic metals, plain r²SCAN missed 22 measured heats of solution by 0.13 eV on average and up to 0.5, 32 changes of volume by 0.6 Å³ and up to 3.8, with transition metals' the worst, and 18 bindings with a vacancy by 0.07 eV and up to 0.2, and all three heats at saturation were 0.3 to 0.7 eV too high; no compound was checked; no magnet was checked in this functional."}, "notes": ["One atom of Ba took the place of one of V in a ferromagnetic supercell of 54 atoms that repeats every 9.8 Å, and the atoms were relaxed in the fixed cell.", "The remaining notes are on the crystal's structure and ground state.", "A real form can lie above another if it is made at high pressure or temperature. DFT can also misrank two forms, as r²SCAN puts rutile above anatase, and hcp Co above bcc.", "r²SCAN+rVV10 can give a metal moments that are too large, or that the real one lacks, and can choose the wrong order."], "caution": "Some of these results are doubtful; see the notes after them.", "structure": {"cell": {"a": 3.257, "c": 5.747}, "sites": [["V", "1a", 0, 0, 0], ["S", "2d", "1/3", "2/3", 0.2472]], "relaxed_in": "r²SCAN+rVV10", "starting_structure": "a calculated one from the Materials Project"}, "values": {"heat_of_solution_from_its_element_eV": null, "heat_of_solution_at_saturation_eV": null, "change_of_volume_Å3_per_solute_atom": null}, "ground_state": {"method": "r²SCAN+rVV10", "program": "dft", "energy_above_hull_meV_per_atom": 27, "magnetic_order": "ferromagnetic", "kind_of_order_is_decided_in_this_method": false}, "notes_on_the_results": {"notes": ["With the Ba on V, a check fails. It changes the moments of atoms over 5.2 Å away by up to 0.3 μB, so the supercell has left the crystal's magnetic state. So the numbers below are only as calculated, and none counts as a value.", "Its heat of solution on V is −1.89 eV, counted from bcc Ba (space group Im-3m), so dissolving it gives off heat. By these energies the host lies above a mixture of other phases, and so can't grow in equilibrium. The conditions that those would set stand in for its growth, with a chemical potential, counted from the element at 0 K, of −3.08 eV for V. At saturation the heat on V is 3.35 eV, with chemical potentials, counted from the elements at 0 K, of −5.24 eV for Ba and −3.08 eV for V, in equilibrium with solid V₅S₈ from the Materials Project and solid Ba₃V₂S₈ from OQMD. That heat depends on how stable solid Ba₃V₂S₈ really is, for which only a predicted structure was used. The higher the heat at saturation, the less dissolves there. The other elements' sites weren't calculated, and may be cheaper. The host lies 27 meV per atom above its competing phases of other formulas, and is taken as level with them for the chemical potentials, which is a convention: setting them by the host and some of those phases could move a heat by many times that much.", "Relaxing moves the nearest atoms: 6 S by between 0.52 Å inwards and 0.73 Å outwards. The Ba ends 2.26 Å off the site, and as nearest neighbours has 8 S at 2.77 to 3.29 Å. By the cell's stress and the host's bulk modulus, each atom of Ba would swell the crystal by 31.9 Å³, or 181% of a mean atom's volume. For the fixed cell's strain, 0.23 eV has been taken off its energy there. For a large misfit, larger cells changed the heats by up to 0.2 eV in our three tests, and may change them by more. The solute is set against the supercell relaxed without it, which lies 0.19 eV under the undistorted crystal. The Ba has next to no moment. It changes the crystal's net moment by −0.94 μB.", "No site between the atoms was calculated. The cell was relaxed again after the Ba had been pushed 0.3 Å off its place, so that no symmetry could hold it. That lowered the cell's energy by 3.25 eV for the lone Ba on V, and the results above are for that form. A lower form may still have been missed. Zero-point motion and the entropy of vibrations are left out.", "Only the neutral solute was calculated. The host's bands only touch or overlap slightly, so the real crystal may have a gap, and a charged solute may then cost less.", "The remaining notes are on the crystal's structure and ground state.", "Another structure of this formula, one from the Materials Project in space group P6_3/mmc, lies 13 meV per atom below the crystal.", "The magnetic order is undecided, since the lowest states are too close to rank with confidence.", "The V ions lie on a symmetry axis and, by a rough count from the net moment, may have their d level partly filled, and no run started from a Jahn–Teller distortion that alternates from ion to ion. So r²SCAN+rVV10 could have missed a gap that needs such a distortion, or an order of the orbitals or charges.", "The ground state's bands, in r²SCAN+rVV10, touch or overlap only slightly, and that functional can close a real gap."]}, "run_times": {"this_property": ["Choice of a supercell: 4 s on 16 vCPUs (AMD EPYC).", "r²SCAN+rVV10 single point (3 atoms, 2,592 k-points, spin-polarised): 26 s on 16 vCPUs (AMD EPYC).", "r²SCAN+rVV10 single point, 5 runs (spin-polarised): from 24 s (3 atoms, 2,592 k-points) to 5.1 min (54 atoms, 144 k-points) on 16 vCPUs (AMD EPYC), summing to 12 min.", "r²SCAN+rVV10 relaxation in a fixed cell, 4 runs (54 atoms, 18 k-points, spin-polarised): from 31 s (6 steps) to 3.7 min (17 steps) on 16 vCPUs (AMD EPYC), summing to 6.6 min.", "Together these used 5.1 vCPU-hours.", "Its runs, timed or not, include those on the perfect crystal, but not any shared ones behind its elements' energies and its competing phases."]}}